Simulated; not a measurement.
{"formula": "LaMgZn2Al", "space_group": "I-4m2", "property": "optical response and colour of a metal", "method": {"name": "r²SCAN", "program": "dft", "known_error": "In our tests on 21 metals, its reflectance near 633 nm missed the measured one by 4 percentage points in the median, but by 19 to 28 in copper, TiN and AuAl₂, and in an earlier test by 38 in VN."}, "notes": ["The spectrum is that of independent particles, without local fields or spin–orbit coupling. The free electrons' damping isn't calculated, but taken as 0.1 eV. The transitions between bands are smeared by 0.1 eV, and their lifetimes, which would smooth peaks and dips, are left out.", "A reflectance is a flat surface's at normal incidence, and the colour is that of its mirror reflection in daylight. They and ε are means over polarisations. The film is free-standing and has that mean ε, and the sunlight is AM1.5G. The sphere is far smaller than the wavelength, and a value for a range is a mean over photon energy.", "r²SCAN misplaces the f levels of La, so the transitions from or to them are unreliable.", "The lowest plasmon is taken as the first energy at which ε₁ rises through zero with an ε₂ under 2, or under 5 if that zero is sharp. The strongest peak of energy loss can lie far higher. Over 8 eV ε₁ often grazes zero, so the plasmon can be many eV wide, and another zero could have counted. Its energy hasn't been tested against measurement."], "values": {"unscreened_plasma_energy_of_free_electrons_eV": 4.59, "polarisation_of_plasmon_and_onset": "none, as they are those of the mean ε", "lowest_plasmon_eV": 12.38, "interband_onset_eV": null, "reflectance_percent": {"450 nm": 58, "550 nm": 57, "633 nm": 59, "650 nm": 58}, "permittivity_at_633_nm": {"ε1": -3.4, "ε2": 23}, "interband_ε2": {"0.5 eV": 47, "0.75 eV": 49, "1 eV": 26, "1.25 eV": 21, "1.5 eV": 24, "2 eV": 22, "3 eV": 11, "5 eV": 7.5}, "plasmonic_quality_−ε1/ε2_at_633_nm": 0.15, "colour_CIELAB": {"L*": 81, "a*": -1, "b*": 0, "C*": 1}, "sunlight_absorbed_by_an_opaque_piece_percent": 40, "daylight_through_a_10_nm_film_percent": 21, "width_of_hyperbolic_range_eV": 0.0, "absorption_of_a_small_sphere_in_water_um2_per_um3": {"400 to 700 nm": 16, "700 to 1350 nm": 5.7}, "mean_interband_ε2_from_800_to_2500_nm": 33}, "structure": {"cell": {"a": 4.364, "c": 11.132}, "sites": [["La", "2a", 0, 0, 0], ["Mg", "2c", 0, 0.5, 0.25], ["Zn", "4e", 0, 0, 0.3888], ["Al", "2d", 0, 0.5, 0.75]], "relaxed_in": "r²SCAN", "starting_structure": "a calculated one from the Alexandria database"}, "ground_state": {"method": "r²SCAN", "program": "dft", "energy_above_hull_meV_per_atom": 8, "magnetic_order": "none"}, "notes_on_the_results": {"notes": ["The mean ε₁ first rises through zero at 1.34 eV, but with an ε₂ of 23 that is too damped to count as a plasmon. The lowest zero that is sharp, or has little loss, is the plasmon at 12.38 eV.", "Up to 8 eV, the mean ε₂ of the transitions between bands has a local peak of 55 at 0.6 eV. It is already over 1 at 0.3 eV, the lowest energy that is looked at, so no onset is given. A clear window, in which it stays under 1 just above the plasmon, is looked for only where the plasmon lies under 5 eV.", "The absorption of a small sphere of it in water has no strong, clear peak between 0.5 and 5 eV, but rises to 71 μm² per μm³ by 5 eV. The sphere's plasmon needs ε₁ near −3.5 and a small ε₂.", "From 1.33 eV to 1.78 eV, ε₁ is negative for one polarisation and positive for another. But to count as hyperbolic it has to be larger in size than ε₂ in both, and no such range is 0.05 eV wide. Within that stretch it comes nearest at 1.45 eV, where ε is 2.8 + 22i across c and −3.6 + 28i along c."]}, "run_times": {"this_property": ["r²SCAN single point with independent-particle optics (5 atoms, 576 k-points, 68 bands, k·p interpolation between the k-points): 56 s on 4 vCPUs (AMD EPYC)."]}}